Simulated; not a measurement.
{"formula": "Rh2Te", "space_group": "Pnma", "property": "relaxed structure and formation energy", "method": {"name": "r²SCAN", "program": "our DFT code", "known_error": "On compounds other than oxides and halides in our tests, it missed measured formation enthalpies by 0.06 eV per atom and volumes by 1.6% on average. Its competing phases and elements may have used any of our builds. Put on one zero, their energies agreed within 0.13 meV per atom in nine of ten, but about one magnetic run in fifty ended in another state."}, "notes": ["A learned potential took the relaxation's first steps, and DFT finished it. No distortion of lower symmetry was looked for, except any that an order of spins or orbitals brings, so the crystal may be unstable against one.", "The values with spin–orbit coupling rest on a further run, with no atom moved. All the others leave it out. In our tests on six compounds, our DFT code and VASP differed by 0.01 eV per atom on average in the coupling's effect on the formation energy.", "The hull is built from a list of measured and predicted phases of these elements, in the same method. Most of those were relaxed by a learned potential and then loosely by DFT, which in a few left the potential's cell as it was.", "In our tests the cohesive energies of 22 transition metals missed by 0.4 eV per atom on average, and a compound carries its elements' errors in proportion.", "The states at the Fermi level are averaged over about 0.1 eV.", "A label such as Rh1 counts that element's sites, in the structure's order.", "The formation energy is relative to fcc Rh and trigonal Te.", "Our list of phases has no other structure of this formula, so none was compared."], "values": {"formation_energy_eV_per_atom": -0.176, "energy_above_hull_meV_per_atom": 88, "cohesive_energy_eV_per_atom": 4.56, "band_gap_eV": 0.0, "states_at_fermi_level_per_eV_per_atom": 0.26, "unenhanced_sommerfeld_coefficient_mJ_per_K2_per_mol_of_atoms": 0.62, "density_g_per_cm3": 10.96, "volume_Å3_per_atom": 16.85, "magnetic_order": "none", "formation_energy_with_spin_orbit_eV_per_atom": -0.161, "band_gap_with_spin_orbit_eV": 0.0, "states_at_fermi_level_with_spin_orbit_per_eV_per_atom": 0.26, "dimensions_of_bonding": 3, "is_polar": false, "nearest_neighbours_Å": {"Rh–Te": 2.49}, "neighbours": {"Rh1": "5 Te (1 at 2.59, 2 at 2.71 and 2 at 2.98 Å) and 8 Rh at 3.02 to 3.36 Å", "Rh2": "4 Te (1 at 2.49 and 3 at 2.60 Å) and 8 Rh at 2.86 to 3.36 Å [RhTe₄ tetrahedron, angles 95 to 118°]", "Te": "9 Rh at 2.49 to 2.98 Å"}, "lowest_mixture_of_other_formulas": [{"formula": "RhTe", "space_group": "P2_1/c", "share_of_atoms": 0.667, "formation_energy_eV_per_atom": -0.397, "structure_is_by_analogy": true}, {"formula": "Rh", "share_of_atoms": 0.333}], "energy_above_that_mixture_meV_per_atom": 88}, "measured": ["Measured on Rh2Te (phase not stated): band gap 0 eV (a metal, no gap)."], "structure": {"cell": {"a": 6.726, "b": 3.835, "c": 7.836}, "sites": [["Rh", "4c", 0.0359, 0.25, 0.1552], ["Rh", "4c", 0.1302, 0.25, 0.5767], ["Te", "4c", 0.2471, 0.25, 0.8783]], "relaxed_in": "r²SCAN", "before_relaxation": {"source": "a calculated one from the Alexandria database", "space_group": "Pnma", "cell": {"a": 6.716, "b": 3.886, "c": 7.906}, "sites": [["Rh", "4c", 0.0351, 0.25, 0.1561], ["Rh", "4c", 0.1326, 0.25, 0.575], ["Te", "4c", 0.247, 0.25, 0.8775]]}}, "notes_on_the_results": {"notes": ["Through its 5 Te, Rh1 shares edges with 12 Rh, and corners with 16 Rh (Rh–Te–Rh 115 to 143°). Through its 4 Te, Rh2 shares edges with 8 Rh, and corners with 16 Rh (Rh–Te–Rh 95 to 143°).", "No lower state came from starting with parallel spins.", "It has no gap, as the valence and conduction bands overlap, by at least 0.45 eV.", "With spin–orbit coupling it has no gap, as the valence and conduction bands overlap by at least 0.42 eV. Without it there is none, as they overlap by at least 0.45 eV. The two overlaps come from different k-points, so a change in them needn't all be the coupling's."]}, "run_times": {"relaxation_and_ground_state": ["The learned potential PET-MAD, first guess at the structure, which DFT may not use (12 atoms): 13 s on 4 vCPUs (Intel Xeon).", "Our DFT code, r²SCAN single point, 4 runs (12 atoms): from 16 s (168 k-points, light settings) to 38 s (168 k-points, spin-polarised, light settings) on 4 vCPUs (Intel Xeon), summing to 1.7 min.", "Our DFT code, r²SCAN single point (12 atoms, 450 k-points): 10 s on 16 vCPUs (AMD EPYC).", "Our DFT code, r²SCAN relaxation (12 atoms, 200 k-points, 7 steps): 13 s on 16 vCPUs (AMD EPYC).", "Our DFT code, r²SCAN single point with band energies, 2 runs (12 atoms, 224 k-points): 15 s (bands at 204 k-points) and 34 s (bands at 632 k-points) on 16 vCPUs (AMD EPYC).", "Our DFT code, r²SCAN single point with band energies, 2 runs (12 atoms, 224 k-points): 22 s (bands at 19 k-points) and 23 s (bands at 15 k-points) on 4 vCPUs (Intel Xeon).", "Our DFT code, r²SCAN single point with density of states (12 atoms, 108 k-points, 864-point k-mesh for the density of states): 12 s on 16 vCPUs (AMD EPYC).", "Our DFT code, r²SCAN+SOC single point with density of states (12 atoms, 108 k-points, 864-point k-mesh for the density of states): 41 s on 16 vCPUs (AMD EPYC).", "Our DFT code, r²SCAN+SOC single point with band energies (12 atoms, 108 k-points, bands at 15 k-points): 13 s on 16 vCPUs (AMD EPYC).", "Together these used 47 vCPU-minutes."]}}